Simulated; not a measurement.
{"formula": "CmSb3S6", "space_group": "P2_1/m", "property": "electric field gradients and quadrupole couplings", "method": {"name": "r²SCAN+rVV10", "program": "dft", "known_error": "In our tests on 74 crystals, none a known magnet or with a U, 83 quadrupole couplings lay typically 10% from the measured ones, but small ones can be far off, and in four salts with nearly degenerate d orbitals Fe's Mössbauer splittings were mostly 1.6 to 3 times too large."}, "notes": ["The gradients are for atoms at rest. Vzz is the tensor's principal value of largest size. A coupling is the size of eQVzz/h, for the isotope's tabulated quadrupole moment Q (Stone, IAEA, INDC(NDS)-0833, 2021). A site's number counts its element's sites in the structure's order.", "Spin–orbit coupling is left out, which can move the gradients at and beside Cm and Sb. In our tests it moved some heavy elements' by next to nothing, and Bi's in Bi₂Se₃ by over half.", "The gradients are those of the magnetic state, whose order, uneven filling of the orbitals or slight distortion can give a site a gradient or an asymmetry that the structure's symmetry forbids. Where it makes a site's atoms differ, the largest is given. An NQR line leaves out the hyperfine field of that order, which would split it.", "The remaining notes are on the crystal's structure and ground state.", "Nearly all the compounds of Cm from which the hull is built are copies of like elements' compounds, so a missing competing phase is likelier than usual.", "Without spin–orbit coupling, a narrow gap in r²SCAN+rVV10 of a compound of Sb, Te, Hg or Tl can be too wide as well as too narrow.", "r²SCAN+rVV10 can choose the wrong magnetic order, or give one to a crystal that really has none."], "caution": "Some of these results are doubtful; see the notes after them.", "structure": {"cell": {"a": 11.282, "b": 3.842, "c": 11.576, "beta": 99.22}, "sites": [["Cm", "2e", 0.1846, 0.25, 0.0242], ["Sb", "2e", 0.3364, 0.25, 0.4117], ["Sb", "2e", 0.58, 0.25, 0.1647], ["Sb", "2e", 0.9773, 0.25, 0.7022], ["S", "2e", 0.1194, 0.25, 0.4438], ["S", "2e", 0.2722, 0.25, 0.7916], ["S", "2e", 0.6236, 0.25, 0.4452], ["S", "2e", 0.6212, 0.25, 0.9627], ["S", "2e", 0.7911, 0.25, 0.7861], ["S", "2e", 0.9585, 0.25, 0.114]], "relaxed_in": "r²SCAN+rVV10", "starting_structure": "a guess, made by putting other elements into another crystal's structure, with its cell estimated from like compounds, by learned potentials and a fit to DFT's volumes"}, "values": {"sites": {"Cm": {"Vzz_1e21_V_per_m2": null}, "Sb1": {"Vzz_1e21_V_per_m2": -18.7, "asymmetry": 0.43, "Vzz_axis": "at 60° to its shortest bond (to S)", "isotope": "121Sb", "quadrupole_coupling_size_MHz": 246, "highest_NQR_line_MHz": 71.4}, "Sb2": {"Vzz_1e21_V_per_m2": -24.5, "asymmetry": 0.22, "Vzz_axis": "at 36° to its shortest bond (to S)", "isotope": "121Sb", "quadrupole_coupling_size_MHz": 322, "highest_NQR_line_MHz": 95.7}, "Sb3": {"Vzz_1e21_V_per_m2": -24.0, "asymmetry": 0.11, "Vzz_axis": "towards a neighbouring S", "isotope": "121Sb", "quadrupole_coupling_size_MHz": 315, "highest_NQR_line_MHz": 94.3}, "S1": {"Vzz_1e21_V_per_m2": 5.72, "asymmetry": 0.86, "isotope": "33S", "quadrupole_coupling_size_MHz": 9.6, "highest_NQR_line_MHz": 5.36}, "S2": {"Vzz_1e21_V_per_m2": -13.7, "asymmetry": 0.43, "isotope": "33S", "quadrupole_coupling_size_MHz": 23.1, "highest_NQR_line_MHz": 11.9}, "S3": {"Vzz_1e21_V_per_m2": -14.0, "asymmetry": 0.43, "isotope": "33S", "quadrupole_coupling_size_MHz": 23.6, "highest_NQR_line_MHz": 12.1}, "S4": {"Vzz_1e21_V_per_m2": 10.4, "asymmetry": 0.39, "isotope": "33S", "quadrupole_coupling_size_MHz": 17.4, "highest_NQR_line_MHz": 8.91}, "S5": {"Vzz_1e21_V_per_m2": 10.7, "asymmetry": 0.39, "isotope": "33S", "quadrupole_coupling_size_MHz": 18.0, "highest_NQR_line_MHz": 9.24}, "S6": {"Vzz_1e21_V_per_m2": -5.24, "asymmetry": 0.63, "isotope": "33S", "quadrupole_coupling_size_MHz": 8.8, "highest_NQR_line_MHz": 4.68}}}, "ground_state": {"method": "r²SCAN+rVV10", "program": "dft", "energy_above_hull_meV_per_atom": 3, "magnetic_order": "antiferromagnetic"}, "notes_on_the_results": {"notes": ["In 10²¹ V/m², Vzz comes out as +7.97 (asymmetry 0.75) at Cm. That isn't given as a value, since the f shell may be partly filled, and this calculation can't be relied on for which of its orbitals are filled.", "By Löwdin's projections, Sb1's p orbital along the axis of Vzz holds 0.91 electrons, and the two across it 0.74 each on average; Sb2's p orbital along the axis of Vzz holds 0.94 electrons, and the two across it 0.73 each on average; Sb3's p orbital along the axis of Vzz holds 0.87 electrons, and the two across it 0.73 each on average. These counts move charge from anions to cations, so they compare only between sites with like neighbours, and to about 0.03 electron. In our tests such counts followed large changes of a gradient, but not always those of about 10%.", "Where the asymmetry is near 1, Vzz's sign and axis say little."]}, "run_times": {"this_property": ["r²SCAN+rVV10 single point with electric field gradients (20 atoms, 90 k-points, spin-polarised): 2.0 min on 16 vCPUs (Intel Xeon).", "r²SCAN+rVV10 single point (20 atoms, 90 k-points, spin-polarised): 2.9 min on 16 vCPUs (Intel Xeon).", "Together these used 78 vCPU-minutes."]}}